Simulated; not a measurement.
{"formula": "Pt4Ag", "space_group": "R-3m", "property": "relaxed structure and formation energy", "method": {"name": "r²SCAN", "program": "dft", "known_error": "On alloys and other crystals with few anions or none in our tests, it missed measured formation enthalpies by 0.05 eV per atom and volumes by 1.5% on average. Its competing phases and elements may have used any of our builds. Put on one zero, their energies agreed within 0.13 meV per atom in nine of ten, but about one magnetic run in fifty ended in another state."}, "notes": ["A learned potential took the relaxation's first steps, and DFT finished it. No distortion of lower symmetry was looked for, except any that an order of spins or orbitals brings, so the crystal may be unstable against one.", "The values with spin–orbit coupling rest on a further run, with no atom moved. All the others leave it out.", "The hull is built from a list of measured and predicted phases of these elements, in the same method. Most of those were relaxed by a learned potential and then loosely by DFT, which in a few left the potential's cell as it was.", "In our tests the cohesive energies of 22 transition metals missed by 0.4 eV per atom on average, and a compound carries its elements' errors in proportion.", "The states at the Fermi level are averaged over about 0.1 eV.", "A label such as Pt1 counts that element's sites, in the structure's order.", "The formation energy is relative to fcc Pt and fcc Ag.", "Our list of phases has no other structure of this formula, so none was compared.", "The relaxed crystal is itself among the listed phases, one from the Materials Project."], "caution": "Some of these results are doubtful; see the notes after them.", "structure": {"cell": {"a": 2.771, "c": 35.138}, "sites": [["Pt", "6c", 0, 0, 0.1995], ["Pt", "6c", 0, 0, 0.4012], ["Ag", "3a", 0, 0, 0]], "relaxed_in": "r²SCAN", "before_relaxation": {"source": "a calculated one from the Materials Project", "space_group": "R-3m", "cell": {"a": 2.77, "c": 35.248}, "sites": [["Pt", "6c", 0, 0, 0.1994], ["Pt", "6c", 0, 0, 0.4011], ["Ag", "3a", 0, 0, 0]]}}, "values": {"formation_energy_eV_per_atom": -0.009, "energy_above_hull_meV_per_atom": 24, "cohesive_energy_eV_per_atom": 5.13, "band_gap_eV": 0.0, "states_at_fermi_level_per_eV_per_atom": 1.24, "unenhanced_sommerfeld_coefficient_mJ_per_K2_per_mol_of_atoms": 2.92, "density_g_per_cm3": 18.94, "volume_Å3_per_atom": 15.58, "magnetic_order": "none", "formation_energy_with_spin_orbit_eV_per_atom": -0.01, "band_gap_with_spin_orbit_eV": 0.0, "states_at_fermi_level_with_spin_orbit_per_eV_per_atom": 1.06, "dimensions_of_bonding": 3, "is_polar": false, "nearest_neighbours_Å": {"Ag–Ag": 2.77, "Pt–Pt": 2.77}, "neighbours": {"Pt1": "12 Pt (6 at 2.77, 3 at 2.81 and 3 at 2.82 Å) [cuboctahedron]", "Pt2": "9 Pt (6 at 2.77 and 3 at 2.82 Å) and 3 Ag at 2.87 Å [cuboctahedron]", "Ag": "6 Ag at 2.77 Å and 6 Pt at 2.87 Å [cuboctahedron]"}, "lowest_mixture_of_other_formulas": [{"formula": "Pt", "share_of_atoms": 0.6}, {"formula": "PtAg", "space_group": "R-3m", "share_of_atoms": 0.4, "formation_energy_eV_per_atom": -0.082, "structure_is_from": "the Materials Project"}], "energy_above_that_mixture_meV_per_atom": 24}, "notes_on_the_results": {"notes": ["No lower state came from starting with parallel or opposed spins. The first, coarse run had moments, which died in the relaxation.", "Spin–orbit coupling's change in the states at the Fermi level is so large that it may come from a sharp peak in the density of states, and is then unreliable."]}, "run_times": {"relaxation_and_ground_state": ["The learned potential PET-MAD, first guess at the structure, which DFT may not use (5 atoms): 10 s on 4 vCPUs (AMD EPYC).", "r²SCAN single point, 16 runs: from 3 s (5 atoms, 512 k-points, light settings) to 97 s (10 atoms, 256 k-points, spin-polarised, light settings) on 4 vCPUs, summing to 4.9 min.", "r²SCAN relaxation, 3 runs (5 atoms): from 17 s to 25 s (both of those: 675 k-points, spin-polarised, 4 steps) on 4 vCPUs (Intel Xeon), summing to 60 s.", "r²SCAN single point with band energies (5 atoms, 675 k-points, bands at 315 k-points): 21 s on 4 vCPUs (Intel Xeon 6975P-C).", "r²SCAN single point with density of states (5 atoms, 256 k-points, 2,048-point k-mesh for the density of states): 7 s on 4 vCPUs (AMD EPYC 9R45).", "r²SCAN+SOC single point with density of states (5 atoms, 256 k-points, 2,048-point k-mesh for the density of states): 71 s on 4 vCPUs (Intel Xeon Platinum 8488C).", "Together these used 31 vCPU-minutes."]}}